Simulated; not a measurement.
{"formula": "V3Sb2", "space_group": "C2/m", "property": "Mössbauer parameters", "of": {"nucleus": "121Sb"}, "method": {"name": "r²SCAN", "program": "dft", "known_error": "In our tests its isomer shifts missed 16 measured ones by 0.5 mm/s on average, and its quadrupole couplings missed 83 measured ones of various elements, three of them Sb's, by 10% in the median."}, "notes": ["The parameters are for atoms at rest. Velocities are for the γ ray of 37.13 keV. The coupling is eQVzz, for the ground level's tabulated quadrupole moment Q of −543 mb (Stone, IAEA, INDC(NDS)-0833, 2021). A site's number counts its element's sites in the structure's order.", "The hyperfine field rests on the calculated magnetic order, leaves out its orbital and dipolar parts, and isn't given as a value. At Sb in Pd₂MnSb it was 15% too large (Phys. Rev. C 13, OSTI 7362589).", "The isomer shift is against InSb, from the density at the nucleus by a straight line that is fitted to the measured shifts of 16 sites. In our tests that line put InSb itself at +0.47 mm/s, and not at zero. How well it ranks similar crystals hasn't been tested.", "Spin–orbit coupling is left out, which can move the gradients at and beside Sb. In our tests it moved some heavy elements' by next to nothing, and Bi's in Bi₂Se₃ by over half.", "The gradients are those of the magnetic state, whose order, uneven filling of the orbitals or slight distortion can give a site a gradient or an asymmetry that the structure's symmetry forbids.", "The remaining notes are on the crystal's structure and ground state.", "A non-collinear magnetic order, of which none was calculated, may be lower.", "r²SCAN can give a metal moments that are too large, or that the real one lacks, and can choose the wrong order.", "r²SCAN's large moments on V made several metals' volumes over 5% too large in our tests."], "caution": "The crystal's structure or ground state is in some doubt; see the notes after the results.", "values": {"sites": {"Sb1": {"isomer_shift_mm_per_s": 0.96, "quadrupole_coupling_mm_per_s": 9.1, "Vzz_1e21_V_per_m2": -20.7, "asymmetry": 0.64, "Vzz_axis": "at 38° to its shortest bond (to V)", "contact_hyperfine_field_T": null}, "Sb2": {"isomer_shift_mm_per_s": 1.91, "quadrupole_coupling_mm_per_s": 2.17, "Vzz_1e21_V_per_m2": -4.94, "asymmetry": 0.52, "Vzz_axis": "at 36° to its shortest bond (to V)", "contact_hyperfine_field_T": null}}, "mean_isomer_shift_mm_per_s": 1.44}, "structure": {"cell": {"a": 9.501, "b": 5.849, "c": 7.317, "beta": 112.96}, "sites": [["V", "4i", 0.0916, 0, 0.3485], ["V", "8j", 0.1464, 0.2471, 0.6768], ["Sb", "4i", 0.1646, 0, 0.0071], ["Sb", "4i", 0.393, 0, 0.6665]], "relaxed_in": "r²SCAN", "starting_structure": "a calculated one from the Materials Project"}, "ground_state": {"method": "r²SCAN", "program": "dft", "energy_above_hull_meV_per_atom": 36, "magnetic_order": "ferrimagnetic"}, "notes_on_the_results": {"notes": ["At Sb1 the calculation gives a contact hyperfine field of −11.4 T, counted as positive along the crystal's net spin moment.", "At Sb2 the calculation gives a contact hyperfine field of −17.3 T, counted as positive along the crystal's net spin moment.", "By Löwdin's projections, Sb1's valence shell holds 1.62 s and 3.68 p electrons, of which the p orbital along the axis of Vzz holds 1.35 electrons, and the two across it 1.17 each on average; Sb2's valence shell holds 1.59 s and 3.84 p electrons, of which the p orbital along the axis of Vzz holds 1.29 electrons, and the two across it 1.28 each on average. These counts move charge from anions to cations, so they compare only between sites with like neighbours, and to about 0.03 electron. In our tests an imbalance of under 0.2 electron followed the gradient poorly. In a few test crystals an s electron was worth about −19 mm/s of shift, and a p electron +1.", "The remaining notes are on the crystal's structure and ground state.", "The crystal's relaxation began in space group R-3m with 10 atoms in the primitive cell, and didn't keep that symmetry.", "Learned potentials relaxed some other structures of this formula and put them higher, and DFT didn't calculate them, so one may still be lower."]}, "run_times": {"this_property": ["r²SCAN single point with electric field gradients, 2 runs (10 atoms, spin-polarised): 84 s (980 k-points) and 3.2 min (2,160 k-points) on 16 vCPUs (AMD EPYC).", "r²SCAN single point (10 atoms, 486 k-points, spin-polarised): 38 s on 16 vCPUs (AMD EPYC).", "Together these used 83 vCPU-minutes."]}}